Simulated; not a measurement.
{"guest": "Ti", "face": "δ-Ni₂Si(100)", "about": "Ti in place of Si, from the face inwards. That bears on whether it gathers at the face of a growing film of Ni2Si, or is buried in it. The face was cut from the crystal with a = 5.02, b = 3.71, c = 7.04 Å, with Ni outermost.", "method": "Plane-wave PAW DFT in VASP 6.6.1, with its usual datasets at 450 eV. rev-vdW-DF2 made the structures, from the proposals of the learned potential PET-MAD. RPBE, BEEF-vdW and r²SCAN+rVV10 are single points on those, with all lengths scaled to each one's own lattice. The face is an ideal one, in a small cell with no other defect, and energies are electronic unless they say otherwise. The slab is Ni40Si20, 11.9 Å thick with its lowest 24 atoms held, in a cell of 0.52 nm² by 25.6 Å. Its k-mesh is 3×3 for structures and 4×5 shifted for energies, which are extrapolated from a Gaussian smearing of 0.2 eV, and have a dipole correction. The slab's runs have no spin, and each state was tested for a magnet from one start in rev-vdW-DF2. As the clean slab relaxed, an atom moved by 0.44 Å from the ideal cut. Against rev-vdW-DF2's, lengths are +1.2% in RPBE, +0.7% in BEEF-vdW, -0.9% in r²SCAN+rVV10. The guest is counted from solid Ti, and the atom that it replaces from solid Si, which needn't be in equilibrium with this compound.", "search": "One Si atom was replaced in each of 3 of its planes. At each site, PET-MAD relaxed 32 starts up to 1.5 Å off the site, and DFT the lowest one or two that stayed within 2.4 Å of it and left the other atoms on theirs. Any structure in which whole planes of the film had slid was set aside, even if lower, since these values are for the unfaulted film. The guest may be lower between the atoms, on top of the face, or where a neighbour has filled the site, none of which is sought here, and nor is any barrier.", "known_errors": ["Our check against measurements, mostly quoted ones, had only lone atoms in pure metals, with no halogen and only two on a lattice site. It added the interstitials' zero-point energies. For the deepest H's energy against the enthalpy of solution in the bulk, in 14 cases (H), rev-vdW-DF2 was off by a mean 0.11 eV (24% of their mean size), and by 21% in the changes between them, which met our mark. The first figure is 42% in RPBE, 52% in BEEF-vdW and 23% in r²SCAN+rVV10. For the face's state against the deepest, beside the enthalpy of segregation, in 15 cases (C, S, Si and H), rev-vdW-DF2 was off by a mean 0.29 eV (23% of their mean size), and by 56% in the changes between them, which missed our mark. The first figure is 25% in RPBE, 25% in BEEF-vdW and 30% in r²SCAN+rVV10. Those on a lattice site were off by 0.70 eV (50%) and 0.75 eV (79%), against measurements that we had marked beforehand as weak.", "In random samples, the differences between a case's states and tops moved by a mean 0.01 eV (1% of their mean size) and at most 0.10 eV, in 174 cases, with two more k-points each way in rev-vdW-DF2. Lone atoms' formation energies then moved by a mean 0.01 eV (1% of their mean size) and at most 0.14 eV, in 171 cases. The Bader charges' grid wasn't tested.", "Our DFT code, a second code with its own datasets, differed on the energies between states and tops by a mean 0.02 eV (1% of their mean size) and at most 0.14 eV, in 122 cases, and in r²SCAN+rVV10 by a mean 0.02 eV (1% of their mean size) and at most 0.15 eV, in 122 cases. It didn't repeat the formation energies.", "On lattice sites, a larger slab moved those differences in rev-vdW-DF2 by a mean 0.11 eV (13% of their mean size) and at most 0.53 eV, in 18 cases, and the formation energies by a mean 0.09 eV (5% of their mean size) and at most 0.59 eV, in 20 cases.", "Between the atoms, a larger slab moved those differences in rev-vdW-DF2 by a mean 0.08 eV (4% of their mean size) and at most 0.37 eV, in 9 cases, and the formation energies by a mean 0.05 eV (4% of their mean size) and at most 0.20 eV, in 9 cases.", "With three times the starts, on the same potential, 1 of 119 states and 1 of 15 tops were new or over 0.05 eV lower."], "sites": [{"site_under_the_outermost_atoms_Å": 0.6, "the_guest_lies": "in the site", "formation_energy_eV": {"rev-vdW-DF2": 0.85, "RPBE": 0.92, "BEEF-vdW": 0.87, "r²SCAN+rVV10": 1.05, "range": "0.20 eV, 22% of their mean size", "signs": "agree"}, "energy_over_that_at_3.5_Å_eV": {"rev-vdW-DF2": 0.25, "RPBE": 0.24, "BEEF-vdW": 0.19, "r²SCAN+rVV10": 0.31, "range": "0.12 eV, 48% of their mean size", "signs": "agree"}, "in_rev-vdW-DF2": {"move_off_the_site_Å": 0.44, "height_over_the_clean_face's_outermost_atoms_Å": -1.04, "nearest_neighbours_Å": {"Ni": [2.37, 2.37, 2.43, 2.45, 2.45, 2.49, 2.49, 2.5, 2.73]}, "bader_charge_e": 1.2, "largest_move_of_a_film_atom_Å": 0.16, "it_and_its_neighbours_Å": "Ti 0.00 0.00 -1.04; Ni 0.17 2.33 -0.64; Ni 2.02 -1.17 -0.64; Ni -2.14 -1.13 -1.26; Ni -0.31 -2.20 0.01; Ni -1.99 0.98 0.01; Ni -1.54 1.44 -2.37; Ni 0.33 -2.08 -2.37; Ni 2.10 1.11 -1.83; Ni 0.34 0.18 -3.74"}}, {"site_under_the_outermost_atoms_Å": 3.1, "the_guest_lies": "in the site", "formation_energy_eV": {"rev-vdW-DF2": 0.6, "RPBE": 0.65, "BEEF-vdW": 0.62, "r²SCAN+rVV10": 0.72, "range": "0.12 eV, 19% of their mean size", "signs": "agree"}, "energy_over_that_at_3.5_Å_eV": {"rev-vdW-DF2": 0.0, "RPBE": -0.03, "BEEF-vdW": -0.06, "r²SCAN+rVV10": -0.03, "range": "0.06 eV, of values near zero", "signs": "too near zero to tell"}, "in_rev-vdW-DF2": {"move_off_the_site_Å": 0.14, "height_over_the_clean_face's_outermost_atoms_Å": -2.94, "nearest_neighbours_Å": {"Ni": [2.36, 2.39, 2.39, 2.4, 2.4, 2.42, 2.43, 2.53, 2.71, 2.71]}, "bader_charge_e": 1.23, "largest_move_of_a_film_atom_Å": 0.17, "it_and_its_neighbours_Å": "Ti 0.00 0.00 -2.94; Ni -2.03 -1.07 -2.37; Ni 1.63 -1.31 -1.79; Ni -0.17 2.09 -1.79; Ni -1.92 1.14 -3.81; Ni -0.15 -2.23 -3.81; Ni 2.14 1.13 -3.02; Ni -0.25 -0.13 -0.52; Ni -0.25 -0.13 -5.45; Ni 2.05 -1.03 -4.38; Ni 0.30 2.28 -4.38"}}, {"site_under_the_outermost_atoms_Å": 3.5, "the_guest_lies": "in the site", "formation_energy_eV": {"rev-vdW-DF2": 0.6, "RPBE": 0.68, "BEEF-vdW": 0.68, "r²SCAN+rVV10": 0.74, "range": "0.14 eV, 21% of their mean size", "signs": "agree"}, "in_rev-vdW-DF2": {"move_off_the_site_Å": 0.19, "height_over_the_clean_face's_outermost_atoms_Å": -3.7, "nearest_neighbours_Å": {"Ni": [2.4, 2.4, 2.41, 2.41, 2.42, 2.42, 2.44, 2.6, 2.6, 2.6]}, "bader_charge_e": 1.25, "largest_move_of_a_film_atom_Å": 0.2, "it_and_its_neighbours_Å": "Ti 0.00 0.00 -3.70; Ni 2.12 1.12 -3.73; Ni -0.36 -0.19 -1.33; Ni -0.28 2.09 -4.86; Ni 1.57 -1.41 -4.86; Ni -2.01 1.09 -2.93; Ni -0.24 -2.28 -2.93; Ni -2.07 -1.09 -4.40; Ni 1.96 -1.08 -2.38; Ni 0.22 2.23 -2.38; Ni -0.28 -0.15 -6.28"}}], "doubts": ["Some of these results are doubtful; see the notes after them."], "notes_on_the_results": {"doubts": ["The clean slab may be a magnet, as its test with spin gave no usable energy."]}, "run_times": ["rev-vdW-DF2 single points on a crystal at several volumes in VASP, 3 runs (2 to 12 atoms): 395 to 1,033 s each on 16 vCPUs (AMD EPYC).", "RPBE single points on a crystal at several volumes in VASP, 3 runs (2 to 12 atoms): 23 to 621 s each on 16 vCPUs (AMD EPYC).", "BEEF-vdW single points on a crystal at several volumes in VASP, 3 runs (2 to 12 atoms): 395 to 1,097 s each on 16 vCPUs (AMD EPYC).", "r²SCAN+rVV10 single points on a crystal at several volumes in VASP, 3 runs (2 to 12 atoms): 160 to 1,146 s each on 16 vCPUs (AMD EPYC).", "a search with the learned potential PET-MAD, 4 runs (60 atoms): 59 to 72 s each on 16 vCPUs (AMD EPYC).", "rev-vdW-DF2 relaxation of a slab in VASP, with the learned potential PET-MAD choosing the steps, 5 runs (60 atoms): 534 to 1,276 s each on 16 vCPUs (AMD EPYC, Intel Xeon).", "rev-vdW-DF2 single point on a slab in VASP, with Bader's charges by critic2, 4 runs (60 atoms): 460 to 789 s each on 16 vCPUs (AMD EPYC).", "RPBE, BEEF-vdW and r²SCAN+rVV10 single points on a slab in VASP, 4 runs (60 atoms): 1,988 to 5,240 s each on 16 vCPUs (AMD EPYC, Intel Xeon).", "rev-vdW-DF2 test for spin in VASP, 3 runs (60 atoms): 5,848 to 8,420 s each on 16 vCPUs (AMD EPYC, Intel Xeon).", "rev-vdW-DF2 test for spin in VASP (60 atoms): 3,964 s on 32 vCPUs (AMD EPYC)."]}